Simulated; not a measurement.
{"material": "amorphous Al₀.₉La₀.₁O₁.₅ on Ge₇Sn", "family": "amorphous insulators on silicon, germanium and other cubic channels", "design": {"channel": "Ge7Sn", "host": "Al", "guest": "La", "share": 0.1, "nitrogen": 0}, "what": "one periodic stack of amorphous Al₀.₉La₀.₁O₁.₅ and Ge₇Sn(001), with two interfaces", "formula": "Al54La6Sn12Ge76O106", "method": "A stack is periodic, with two abrupt interfaces on Ge₇Sn(001), and has no native oxide, interlayer, hydrogen or fixed charge. The insulator has just enough extra anions to take the electrons of the faces' cut bonds. The channel is an unstrained, ordered cell of eight atoms, and not a random alloy. The insulator was melted and quenched between the faces by the learned potential PET-MAD, with every mass set to 25 u, under restraints that keep the channel whole, its back bonds free of anions, the anions apart and the film unpolarised. Then r²SCAN relaxed it for up to about eight steps at one k-point, with the channel's inner planes held, and lined up the two sides by the potentials at their atoms. The insulator's edges are medians over 6 cells of the glass alone, which PET-MAD quenched and r²SCAN relaxed. They are from PBE0 with 1/ε∞ of exact exchange, in one snapshot of PET-MAD's zero-point and 300 K vibrations. The channel's edges are HSE06's at r²SCAN's lattice, with the valence edge raised as spin–orbit coupling raises r²SCAN's. The code is our DFT code, but for the channel's lattice and spin–orbit shift and the glass's ε∞, which are VASP's.", "check_against_measurements": {"summary": "This method failed its check, against internal photoemission from one group on 12 channels and photoemission from seven groups on silicon. Between channels, a change in the insulator's conduction edge over the channel's valence edge was 0.68 eV off (root mean square), where 0.5 was allowed and predicting no change gives 0.70. A change of insulator was 0.69 eV off for electrons, against 0.64, and 0.87 for holes, against 0.92. Without silica, both were about twice as far off as predicting no change. Against internal photoemission, the conduction edges of insulators other than silica lay 0.5 eV too low on silicon, on average, and 0.5 eV too high on germanium. Barriers for holes were 0.7 eV too high on average, and Al₂O₃'s and HfO₂'s on silicon 0.9 to 2.3 eV too high. Nine of the alloy channels weren't compared, SiGe among them. The channel's gap, which the barrier for electrons subtracts, is unchecked, as are the density, the permittivity and the bonds.", "properties": {}}, "caveats": ["The potential feels no long-range field, and it sets where the ions near the interface end up, and so the interface's dipole. Melting eight pairs again in r²SCAN moved their mean barriers by up to 0.7 eV, and the standard errors leave that out.", "A stack has a gap if r²SCAN gives it over 0.3 eV at its one k-point. The others are averaged in, and the mean is unsound if they are the majority.", "By our own rule, a cell is partly crystallised if its cations' strongest Bragg peak is over half a perfect crystal's. Glassy ones have 0.15 to 0.4 of it, and some lie between.", "The hybrid's gaps of these glasses can miss those of real films by about 2 eV either way. Silica's is 9.9 eV against a measured 8.9 (Afanas'ev and Stesmans, 2000)."], "caution": "Some of these results are doubtful; see the notes after them.", "against_photoemission": "This very pair wasn't compared. In the check's Al₂O₃ on Ge₇Sn, the insulator's conduction edge over the channel's valence edge is within 0.1 eV of one group's measured value, and the barrier for holes is 0.97 eV above what follows from that group's gap of the insulator. This design may miss by another amount.", "this_stack": {"electron_barrier_ev": 2.862, "hole_barrier_ev": 4.187, "r2scan_gap_at_one_k_point_ev": 0.546}, "mean_of_all_stacks": {"electron_barrier_ev": null, "hole_barrier_ev": null, "percent_with_a_gap": 30.0}, "partly_crystallised": false, "strongest_bragg_peak_of_the_cations": 0.15, "mean_atom_of_the_channel_faces": {"bonds_to_insulator_anions": 2.062, "bonds_to_insulator_cations": 0.0, "bonds_along_the_face": 0.0, "share_with_under_four_bonds": 0.0}, "largest_force_left_ev_angstrom": 0.394, "quench_ps": 13.8, "structure_from_learned_potential": {"lattice_angstrom": [[11.592, 0.0, 0.0], [0.0, 11.592, 0.0], [0.0, 0.0, 32.044]], "sites_fractional": [["Ge", 0.0215, 0.0181, 0.4444], ["Ge", 0.2359, 0.2096, 0.4528], ["Ge", 0.9894, 0.4634, 0.4613], ["Ge", 0.2589, 0.7965, 0.4582], ["Ge", 0.4919, 0.9775, 0.4562], ["Ge", 0.758, 0.2889, 0.454], ["Ge", 0.5263, 0.5286, 0.4588], ["Ge", 0.7364, 0.7315, 0.4591], ["Ge", 0.1229, 0.3602, 0.4122], ["Sn", 0.3909, 0.1195, 0.4047], ["Ge", 0.1334, 0.8822, 0.4027], ["Sn", 0.3606, 0.6266, 0.416], ["Ge", 0.6251, 0.394, 0.4082], ["Sn", 0.86, 0.1328, 0.408], ["Ge", 0.626, 0.8657, 0.4112], ["Sn", 0.8899, 0.6238, 0.4135], ["Ge", 0.0009, 0.2513, 0.3619], ["Ge", 0.2525, 0.0017, 0.3584], ["Ge", 0.0067, 0.7545, 0.3626], ["Ge", 0.2419, 0.4913, 0.3659], ["Ge", 0.5112, 0.2633, 0.3622], ["Ge", 0.7405, 0.9905, 0.3632], ["Ge", 0.4971, 0.7481, 0.3649], ["Ge", 0.755, 0.505, 0.3627], ["Ge", 0.125, 0.125, 0.318], ["Ge", 0.375, 0.375, 0.318], ["Ge", 0.125, 0.625, 0.318], ["Ge", 0.375, 0.875, 0.318], ["Ge", 0.625, 0.125, 0.318], ["Ge", 0.875, 0.375, 0.318], ["Ge", 0.625, 0.625, 0.318], ["Ge", 0.875, 0.875, 0.318], ["Ge", 0.0041, 0.9959, 0.2743], ["Ge", 0.2459, 0.2541, 0.2743], ["Ge", 0.0041, 0.4959, 0.2743], ["Ge", 0.2459, 0.7541, 0.2743], ["Ge", 0.5041, 0.9959, 0.2743], ["Ge", 0.7459, 0.2541, 0.2743], ["Ge", 0.5041, 0.4959, 0.2743], ["Ge", 0.7459, 0.7541, 0.2743], ["Ge", 0.125, 0.375, 0.2276], ["Sn", 0.375, 0.125, 0.2276], ["Ge", 0.125, 0.875, 0.2276], ["Sn", 0.375, 0.625, 0.2276], ["Ge", 0.625, 0.375, 0.2276], ["Sn", 0.875, 0.125, 0.2276], ["Ge", 0.625, 0.875, 0.2276], ["Sn", 0.875, 0.625, 0.2276], ["Ge", 0.0041, 0.2541, 0.1809], ["Ge", 0.2459, 0.9959, 0.1809], ["Ge", 0.0041, 0.7541, 0.1809], ["Ge", 0.2459, 0.4959, 0.1809], ["Ge", 0.5041, 0.2541, 0.1809], ["Ge", 0.7459, 0.9959, 0.1809], ["Ge", 0.5041, 0.7541, 0.1809], ["Ge", 0.7459, 0.4959, 0.1809], ["Ge", 0.125, 0.125, 0.1372], ["Ge", 0.375, 0.375, 0.1372], ["Ge", 0.125, 0.625, 0.1372], ["Ge", 0.375, 0.875, 0.1372], ["Ge", 0.625, 0.125, 0.1372], ["Ge", 0.875, 0.375, 0.1372], ["Ge", 0.625, 0.625, 0.1372], ["Ge", 0.875, 0.875, 0.1372], ["Ge", 0.0017, 0.9989, 0.0922], ["Ge", 0.2565, 0.2492, 0.0913], ["Ge", 0.0013, 0.5018, 0.0938], ["Ge", 0.2482, 0.7591, 0.094], ["Ge", 0.4984, 0.0002, 0.0907], ["Ge", 0.7597, 0.2428, 0.0962], ["Ge", 0.5185, 0.4831, 0.0931], ["Ge", 0.7531, 0.7512, 0.0926], ["Ge", 0.1328, 0.3835, 0.0521], ["Sn", 0.3758, 0.1237, 0.0354], ["Ge", 0.1376, 0.8927, 0.0469], ["Sn", 0.3859, 0.622, 0.0542], ["Ge", 0.6564, 0.364, 0.0474], ["Sn", 0.8638, 0.113, 0.0419], ["Ge", 0.628, 0.8723, 0.0503], ["Sn", 0.8832, 0.6295, 0.0414], ["Ge", 0.0043, 0.272, 0.0091], ["Ge", 0.1901, 0.0522, 0.9895], ["Ge", 0.0609, 0.7321, 0.0047], ["Ge", 0.2505, 0.5101, 0.0065], ["Ge", 0.5646, 0.2188, 0.9998], ["Ge", 0.7185, 0.9669, 0.9891], ["Ge", 0.5085, 0.7472, 0.0061], ["Ge", 0.7956, 0.4621, 0.9959], ["O", 0.5926, 0.5651, 0.6523], ["Al", 0.9364, 0.7014, 0.7771], ["O", 0.6519, 0.5796, 0.5767], ["O", 0.0555, 0.2997, 0.6648], ["Al", 0.5639, 0.5295, 0.7028], ["Al", 0.7278, 0.9156, 0.7897], ["O", 0.1041, 0.1876, 0.9783], ["O", 0.5419, 0.321, 0.7871], ["Al", 0.6115, 0.3099, 0.836], ["O", 0.7408, 0.2011, 0.5822], ["O", 0.9841, 0.8847, 0.5654], ["O", 0.0418, 0.7917, 0.9531], ["O", 0.8618, 0.9542, 0.9712], ["O", 0.6639, 0.1089, 0.974], ["Al", 0.0985, 0.9106, 0.5258], ["O", 0.2972, 0.2241, 0.5034], ["O", 0.6963, 0.184, 0.734], ["Al", 0.3416, 0.1465, 0.7381], ["O", 0.2998, 0.6917, 0.7995], ["O", 0.4424, 0.6403, 0.5798], ["O", 0.8934, 0.8486, 0.8841], ["O", 0.6882, 0.2311, 0.4985], ["Al", 0.7474, 0.7161, 0.7237], ["Al", 0.6151, 0.1377, 0.9177], ["Al", 0.1401, 0.8002, 0.6587], ["O", 0.8518, 0.3608, 0.751], ["Al", 0.6031, 0.0667, 0.7223], ["O", 0.0553, 0.4868, 0.5101], ["Al", 0.4402, 0.6647, 0.7763], ["O", 0.6504, 0.6085, 0.7379], ["O", 0.5498, 0.2085, 0.8698], ["Al", 0.9748, 0.2159, 0.5653], ["O", 0.7429, 0.0899, 0.8917], ["La", 0.5398, 0.472, 0.9299], ["La", 0.1243, 0.1775, 0.895], ["O", 0.8144, 0.722, 0.9393], ["Al", 0.2208, 0.1638, 0.5467], ["O", 0.9603, 0.1484, 0.73], ["O", 0.2561, 0.8411, 0.6939], ["O", 0.5935, 0.4462, 0.8603], ["O", 0.116, 0.2722, 0.5559], ["O", 0.1228, 0.9504, 0.644], ["O", 0.7634, 0.9917, 0.6239], ["Al", 0.7626, 0.4893, 0.7436], ["La", 0.7086, 0.4173, 0.6164], ["Al", 0.2416, 0.9966, 0.6786], ["O", 0.5378, 0.0443, 0.5872], ["O", 0.915, 0.1603, 0.5212], ["O", 0.9046, 0.6627, 0.8296], ["O", 0.4615, 0.4074, 0.7205], ["O", 0.9393, 0.3966, 0.9774], ["O", 0.1238, 0.3946, 0.9168], ["O", 0.1433, 0.6408, 0.8486], ["Al", 0.3987, 0.7724, 0.6972], ["O", 0.2634, 0.4805, 0.7454], ["O", 0.1154, 0.1846, 0.8197], ["Al", 0.4577, 0.9311, 0.7759], ["O", 0.9473, 0.0782, 0.8654], ["O", 0.3443, 0.0131, 0.7608], ["O", 0.8633, 0.3837, 0.4758], ["La", 0.4976, 0.2163, 0.5417], ["Al", 0.4733, 0.8983, 0.9304], ["O", 0.4254, 0.5232, 0.8013], ["O", 0.8395, 0.0027, 0.8054], ["O", 0.6389, 0.8203, 0.6053], ["O", 0.4467, 0.8956, 0.8288], ["O", 0.7538, 0.9907, 0.5394], ["O", 0.007, 0.7475, 0.669], ["Al", 0.6573, 0.959, 0.5819], ["Al", 0.4098, 0.1651, 0.8874], ["O", 0.7285, 0.4642, 0.9481], ["O", 0.3402, 0.869, 0.9022], ["Al", 0.0808, 0.2259, 0.7099], ["O", 0.2316, 0.4176, 0.8244], ["O", 0.4537, 0.7548, 0.6475], ["O", 0.4571, 0.803, 0.7474], ["O", 0.8099, 0.2388, 0.6636], ["Al", 0.3546, 0.748, 0.6039], ["Al", 0.6492, 0.57, 0.8346], ["O", 0.9787, 0.4083, 0.8302], ["O", 0.7973, 0.7975, 0.7652], ["O", 0.5367, 0.78, 0.8996], ["Al", 0.3944, 0.0154, 0.604], ["O", 0.9545, 0.5577, 0.8954], ["Al", 0.27, 0.4197, 0.9134], ["Al", 0.0622, 0.418, 0.5571], ["Al", 0.1135, 0.4879, 0.741], ["Al", 0.8473, 0.1932, 0.874], ["O", 0.1354, 0.0981, 0.4693], ["O", 0.9595, 0.1148, 0.6068], ["O", 0.0948, 0.4865, 0.6045], ["O", 0.5847, 0.657, 0.9686], ["O", 0.1854, 0.882, 0.8385], ["O", 0.0469, 0.5795, 0.7778], ["O", 0.3356, 0.1418, 0.5795], ["Al", 0.2902, 0.5552, 0.8324], ["O", 0.3057, 0.4843, 0.652], ["O", 0.5353, 0.3812, 0.5819], ["O", 0.5306, 0.051, 0.5], ["Al", 0.1626, 0.7557, 0.8091], ["Al", 0.3455, 0.4931, 0.7017], ["La", 0.0325, 0.0237, 0.7934], ["O", 0.7979, 0.7783, 0.5058], ["O", 0.5595, 0.2705, 0.947], ["Al", 0.7713, 0.1452, 0.5322], ["Al", 0.046, 0.9929, 0.5992], ["O", 0.9237, 0.2841, 0.9052], ["O", 0.8849, 0.5024, 0.6521], ["O", 0.1821, 0.0122, 0.938], ["Al", 0.176, 0.3028, 0.796], ["O", 0.6674, 0.4082, 0.7096], ["O", 0.705, 0.6474, 0.8787], ["Al", 0.7006, 0.8782, 0.6535], ["O", 0.0894, 0.5434, 0.6887], ["Al", 0.316, 0.9412, 0.8552], ["O", 0.1369, 0.0349, 0.5554], ["Al", 0.5629, 0.8086, 0.8479], ["Al", 0.0158, 0.5528, 0.8379], ["Al", 0.3938, 0.3938, 0.7756], ["O", 0.4255, 0.6204, 0.7163], ["O", 0.0467, 0.8071, 0.7783], ["O", 0.489, 0.4666, 0.5068], ["O", 0.9803, 0.9359, 0.4901], ["O", 0.3315, 0.4557, 0.9638], ["Al", 0.5211, 0.5188, 0.5576], ["O", 0.3823, 0.8782, 0.4716], ["Al", 0.9056, 0.8438, 0.9391], ["Al", 0.8512, 0.3771, 0.8066], ["O", 0.4867, 0.1703, 0.7203], ["Al", 0.8119, 0.1349, 0.6248], ["O", 0.6014, 0.9838, 0.7699], ["O", 0.6414, 0.8888, 0.949], ["O", 0.3296, 0.2842, 0.9034], ["Al", 0.8566, 0.6792, 0.8835], ["O", 0.3339, 0.8856, 0.5869], ["O", 0.7486, 0.4958, 0.8001], ["O", 0.3248, 0.5478, 0.8878], ["Al", 0.5792, 0.2935, 0.7335], ["O", 0.3701, 0.0298, 0.6576], ["O", 0.8689, 0.6123, 0.73], ["O", 0.7669, 0.2752, 0.835], ["O", 0.7627, 0.7574, 0.674], ["O", 0.6298, 0.6317, 0.4762], ["Al", 0.9486, 0.616, 0.6799], ["O", 0.3076, 0.0884, 0.8603], ["O", 0.4188, 0.8435, 0.9782], ["O", 0.4852, 0.0524, 0.919], ["Al", 0.1819, 0.5544, 0.6408], ["Al", 0.5741, 0.6759, 0.6132], ["O", 0.1683, 0.6297, 0.9825], ["O", 0.6241, 0.9561, 0.6892], ["Al", 0.8219, 0.9727, 0.8618], ["La", 0.2121, 0.7324, 0.9137], ["O", 0.9335, 0.3565, 0.5841], ["O", 0.2029, 0.1243, 0.7096], ["O", 0.0973, 0.336, 0.7492], ["Al", 0.9753, 0.4196, 0.9196], ["O", 0.2165, 0.6992, 0.6266], ["Al", 0.8352, 0.2317, 0.7181], ["O", 0.1818, 0.8034, 0.5053], ["O", 0.3134, 0.263, 0.7716], ["Al", 0.9887, 0.4013, 0.6354], ["Al", 0.663, 0.7372, 0.9293], ["O", 0.5625, 0.6877, 0.8138], ["Al", 0.8677, 0.895, 0.5264], ["O", 0.691, 0.8867, 0.8424]]}, "structure_after_r2scan": {"lattice_angstrom": [[11.592, 0.0, 0.0], [0.0, 11.592, 0.0], [0.0, 0.0, 32.044]], "sites_fractional": [["Ge", 0.0184, 0.0171, 0.4495], ["Ge", 0.2278, 0.2209, 0.4505], ["Ge", 0.9821, 0.4624, 0.4598], ["Ge", 0.2681, 0.8085, 0.4577], ["Ge", 0.5039, 0.9801, 0.4548], ["Ge", 0.7474, 0.2913, 0.4548], ["Ge", 0.5184, 0.5238, 0.4544], ["Ge", 0.7298, 0.7213, 0.455], ["Ge", 0.1145, 0.3637, 0.4102], ["Sn", 0.3898, 0.1238, 0.4074], ["Ge", 0.135, 0.8915, 0.4048], ["Sn", 0.3589, 0.6334, 0.4149], ["Ge", 0.6245, 0.3937, 0.4059], ["Sn", 0.8575, 0.1325, 0.4121], ["Ge", 0.6267, 0.8624, 0.4092], ["Sn", 0.8896, 0.6231, 0.412], ["Ge", 0.9964, 0.2473, 0.3619], ["Ge", 0.255, 0.0048, 0.3588], ["Ge", 0.0104, 0.7582, 0.3628], ["Ge", 0.2411, 0.4939, 0.365], ["Ge", 0.51, 0.2621, 0.3613], ["Ge", 0.7433, 0.9918, 0.3632], ["Ge", 0.4962, 0.7488, 0.3632], ["Ge", 0.7552, 0.5043, 0.3611], ["Ge", 0.125, 0.125, 0.318], ["Ge", 0.375, 0.375, 0.318], ["Ge", 0.125, 0.625, 0.318], ["Ge", 0.375, 0.875, 0.318], ["Ge", 0.625, 0.125, 0.318], ["Ge", 0.875, 0.375, 0.318], ["Ge", 0.625, 0.625, 0.318], ["Ge", 0.875, 0.875, 0.318], ["Ge", 0.0041, 0.9959, 0.2743], ["Ge", 0.2459, 0.2541, 0.2743], ["Ge", 0.0041, 0.4959, 0.2743], ["Ge", 0.2459, 0.7541, 0.2743], ["Ge", 0.5041, 0.9959, 0.2743], ["Ge", 0.7459, 0.2541, 0.2743], ["Ge", 0.5041, 0.4959, 0.2743], ["Ge", 0.7459, 0.7541, 0.2743], ["Ge", 0.125, 0.375, 0.2276], ["Sn", 0.375, 0.125, 0.2276], ["Ge", 0.125, 0.875, 0.2276], ["Sn", 0.375, 0.625, 0.2276], ["Ge", 0.625, 0.375, 0.2276], ["Sn", 0.875, 0.125, 0.2276], ["Ge", 0.625, 0.875, 0.2276], ["Sn", 0.875, 0.625, 0.2276], ["Ge", 0.0041, 0.2541, 0.1809], ["Ge", 0.2459, 0.9959, 0.1809], ["Ge", 0.0041, 0.7541, 0.1809], ["Ge", 0.2459, 0.4959, 0.1809], ["Ge", 0.5041, 0.2541, 0.1809], ["Ge", 0.7459, 0.9959, 0.1809], ["Ge", 0.5041, 0.7541, 0.1809], ["Ge", 0.7459, 0.4959, 0.1809], ["Ge", 0.125, 0.125, 0.1372], ["Ge", 0.375, 0.375, 0.1372], ["Ge", 0.125, 0.625, 0.1372], ["Ge", 0.375, 0.875, 0.1372], ["Ge", 0.625, 0.125, 0.1372], ["Ge", 0.875, 0.375, 0.1372], ["Ge", 0.625, 0.625, 0.1372], ["Ge", 0.875, 0.875, 0.1372], ["Ge", 0.9972, 0.9998, 0.0915], ["Ge", 0.2523, 0.2516, 0.0915], ["Ge", 0.9988, 0.5022, 0.0939], ["Ge", 0.2456, 0.7594, 0.0934], ["Ge", 0.4951, 0.9985, 0.0906], ["Ge", 0.757, 0.2423, 0.0954], ["Ge", 0.5141, 0.4846, 0.0932], ["Ge", 0.7491, 0.7513, 0.0924], ["Ge", 0.1195, 0.3764, 0.0515], ["Sn", 0.364, 0.1201, 0.0352], ["Ge", 0.1257, 0.886, 0.0449], ["Sn", 0.373, 0.6133, 0.0528], ["Ge", 0.6444, 0.3574, 0.0468], ["Sn", 0.8479, 0.1023, 0.0412], ["Ge", 0.6165, 0.8645, 0.0495], ["Sn", 0.8723, 0.6221, 0.0405], ["Ge", 0.9878, 0.2613, 0.0104], ["Ge", 0.1776, 0.0457, 0.9891], ["Ge", 0.0445, 0.7271, 0.0022], ["Ge", 0.2339, 0.5024, 0.0056], ["Ge", 0.5496, 0.212, 0.9982], ["Ge", 0.7004, 0.9569, 0.988], ["Ge", 0.4912, 0.7409, 0.0054], ["Ge", 0.7797, 0.454, 0.9956], ["O", 0.5554, 0.548, 0.6495], ["Al", 0.9026, 0.6808, 0.7744], ["O", 0.6122, 0.5656, 0.5737], ["O", 0.0183, 0.273, 0.6609], ["Al", 0.5256, 0.51, 0.6999], ["Al", 0.6966, 0.8962, 0.7873], ["O", 0.0866, 0.1763, 0.9796], ["O", 0.5063, 0.2974, 0.7847], ["Al", 0.5783, 0.2899, 0.8333], ["O", 0.688, 0.1727, 0.5749], ["O", 0.9663, 0.8569, 0.5647], ["O", 0.0191, 0.7769, 0.9497], ["O", 0.8405, 0.9387, 0.9676], ["O", 0.6372, 0.096, 0.9724], ["Al", 0.09, 0.8828, 0.5289], ["O", 0.2755, 0.2471, 0.5017], ["O", 0.6592, 0.1636, 0.7275], ["Al", 0.3058, 0.1237, 0.7334], ["O", 0.2699, 0.6702, 0.797], ["O", 0.4018, 0.6242, 0.5755], ["O", 0.8632, 0.8309, 0.8809], ["O", 0.6637, 0.2513, 0.4977], ["Al", 0.7099, 0.6961, 0.7218], ["Al", 0.5853, 0.1227, 0.9162], ["Al", 0.0986, 0.7788, 0.6549], ["O", 0.8143, 0.3394, 0.747], ["Al", 0.5634, 0.0471, 0.7185], ["O", 0.0418, 0.4831, 0.5096], ["Al", 0.4106, 0.6441, 0.7733], ["O", 0.6112, 0.5886, 0.7359], ["O", 0.517, 0.1908, 0.8682], ["Al", 0.9268, 0.1926, 0.5548], ["O", 0.712, 0.0735, 0.8896], ["La", 0.5227, 0.4622, 0.9279], ["La", 0.0947, 0.1593, 0.8932], ["O", 0.7885, 0.7056, 0.9367], ["Al", 0.1797, 0.1478, 0.5328], ["O", 0.9213, 0.1277, 0.7257], ["O", 0.2199, 0.8229, 0.6886], ["O", 0.5637, 0.4268, 0.8579], ["O", 0.0681, 0.2497, 0.5451], ["O", 0.0787, 0.9308, 0.6417], ["O", 0.7128, 0.9784, 0.6242], ["Al", 0.7249, 0.4688, 0.7405], ["La", 0.6699, 0.4049, 0.6113], ["Al", 0.2027, 0.9773, 0.6724], ["O", 0.4932, 0.0109, 0.5774], ["O", 0.8614, 0.132, 0.5123], ["O", 0.8712, 0.643, 0.8273], ["O", 0.4241, 0.388, 0.7184], ["O", 0.9187, 0.3827, 0.977], ["O", 0.0959, 0.3784, 0.9146], ["O", 0.1121, 0.6129, 0.844], ["Al", 0.362, 0.7527, 0.6941], ["O", 0.2248, 0.463, 0.7431], ["O", 0.085, 0.1613, 0.8168], ["Al", 0.4266, 0.9093, 0.7728], ["O", 0.9157, 0.0613, 0.8632], ["O", 0.315, 0.9912, 0.7564], ["O", 0.8603, 0.3788, 0.4755], ["La", 0.4638, 0.2073, 0.5401], ["Al", 0.443, 0.8842, 0.9293], ["O", 0.3972, 0.5034, 0.7973], ["O", 0.808, 0.9838, 0.8027], ["O", 0.5988, 0.8003, 0.6032], ["O", 0.4153, 0.8759, 0.8261], ["O", 0.7324, 0.9596, 0.5406], ["O", 0.968, 0.7228, 0.6671], ["Al", 0.6222, 0.9368, 0.5786], ["Al", 0.3779, 0.1451, 0.8858], ["O", 0.7106, 0.4541, 0.9481], ["O", 0.3108, 0.8484, 0.9007], ["Al", 0.0441, 0.2023, 0.7064], ["O", 0.2166, 0.3886, 0.8188], ["O", 0.4102, 0.736, 0.6432], ["O", 0.4233, 0.781, 0.7444], ["O", 0.7765, 0.2245, 0.6568], ["Al", 0.3093, 0.7258, 0.6002], ["Al", 0.6181, 0.551, 0.8321], ["O", 0.9466, 0.3862, 0.8265], ["O", 0.7644, 0.775, 0.7637], ["O", 0.5114, 0.77, 0.8985], ["Al", 0.3475, 0.992, 0.5935], ["O", 0.9231, 0.5371, 0.8925], ["Al", 0.2434, 0.4004, 0.9125], ["Al", 0.0247, 0.3966, 0.5528], ["Al", 0.0755, 0.4645, 0.7378], ["Al", 0.8169, 0.1771, 0.8723], ["O", 0.1327, 0.1051, 0.4751], ["O", 0.9123, 0.0944, 0.5982], ["O", 0.0566, 0.455, 0.6019], ["O", 0.5602, 0.6458, 0.9673], ["O", 0.1567, 0.8557, 0.8374], ["O", 0.0069, 0.556, 0.7741], ["O", 0.2989, 0.1143, 0.5642], ["Al", 0.2617, 0.5321, 0.8287], ["O", 0.2684, 0.462, 0.6497], ["O", 0.4925, 0.3701, 0.5778], ["O", 0.5741, 0.0532, 0.4958], ["Al", 0.1325, 0.7331, 0.8062], ["Al", 0.3075, 0.4724, 0.6995], ["La", 0.9992, 0.0032, 0.7895], ["O", 0.7957, 0.7616, 0.5012], ["O", 0.5386, 0.2606, 0.9451], ["Al", 0.7127, 0.1152, 0.5222], ["Al", 0.01, 0.9793, 0.5959], ["O", 0.8938, 0.2671, 0.9039], ["O", 0.8485, 0.4776, 0.6478], ["O", 0.1675, 0.0069, 0.9376], ["Al", 0.1444, 0.2782, 0.792], ["O", 0.6293, 0.3891, 0.7067], ["O", 0.6725, 0.6271, 0.8773], ["Al", 0.6494, 0.8625, 0.652], ["O", 0.0515, 0.5178, 0.6858], ["Al", 0.2857, 0.9199, 0.8533], ["O", 0.1011, 0.0211, 0.5533], ["Al", 0.5322, 0.7911, 0.846], ["Al", 0.9798, 0.5313, 0.8346], ["Al", 0.3543, 0.3719, 0.7746], ["O", 0.3882, 0.6006, 0.7125], ["O", 0.0154, 0.7851, 0.776], ["O", 0.4673, 0.4628, 0.5008], ["O", 0.9761, 0.92, 0.4907], ["O", 0.3076, 0.4459, 0.9614], ["Al", 0.4831, 0.5071, 0.5528], ["O", 0.3846, 0.8977, 0.4757], ["Al", 0.8808, 0.8267, 0.9357], ["Al", 0.8183, 0.356, 0.8028], ["O", 0.4493, 0.1517, 0.7159], ["Al", 0.767, 0.1181, 0.618], ["O", 0.5707, 0.963, 0.7665], ["O", 0.6184, 0.8758, 0.9493], ["O", 0.2969, 0.2622, 0.903], ["Al", 0.8247, 0.6591, 0.8813], ["O", 0.2769, 0.8606, 0.5811], ["O", 0.7156, 0.4758, 0.7972], ["O", 0.2948, 0.5257, 0.8841], ["Al", 0.5404, 0.2741, 0.7303], ["O", 0.3201, 0.02, 0.6461], ["O", 0.8292, 0.5903, 0.726], ["O", 0.7345, 0.2562, 0.8327], ["O", 0.7177, 0.7478, 0.6736], ["O", 0.6215, 0.6253, 0.4727], ["Al", 0.9128, 0.5892, 0.6768], ["O", 0.2777, 0.0672, 0.8581], ["O", 0.3963, 0.8332, 0.9782], ["O", 0.4553, 0.037, 0.9181], ["Al", 0.1424, 0.5271, 0.6379], ["Al", 0.5323, 0.6589, 0.6107], ["O", 0.1509, 0.6222, 0.9819], ["O", 0.5607, 0.9339, 0.6856], ["Al", 0.7911, 0.956, 0.8594], ["La", 0.184, 0.7072, 0.9089], ["O", 0.8924, 0.3325, 0.5779], ["O", 0.1653, 0.0993, 0.7066], ["O", 0.062, 0.3122, 0.746], ["Al", 0.9468, 0.4017, 0.9186], ["O", 0.1734, 0.6739, 0.6234], ["Al", 0.7979, 0.2131, 0.7122], ["O", 0.1813, 0.7933, 0.5021], ["O", 0.2778, 0.2398, 0.7659], ["Al", 0.9456, 0.3687, 0.6306], ["Al", 0.6373, 0.7276, 0.9284], ["O", 0.5309, 0.6697, 0.8123], ["Al", 0.8545, 0.8793, 0.5253], ["O", 0.6599, 0.8695, 0.8401]]}, "definitions": "The barrier for holes is the channel's valence edge less the insulator's, and that for electrons is the insulator's conduction edge less the channel's. By our own rule, the glass's valence edge passes over one filled level for every 20 anions, which in oxides usually puts it 0.2 to 0.7 eV under the highest, and with nitrogen can put it further. Its conduction edge passes over up to as many empty levels that are spread over fewer than ten atoms.", "notes_on_the_results": {"caveats": ["The channel has next to no gap in this calculation, and any that the real one has would lower the barrier for electrons."], "why_null": "Most of this design's stacks have no gap, so charge can cross their interfaces and pin the line-up. The mean barriers are left null, as are those of each stack with no gap."}, "run_times": ["r²SCAN and HSE06 on the channel's crystal in our DFT code (8 atoms): 55 s on 16 vCPUs (Intel Xeon).", "melt, quench and vibrations of the glass with PET-MAD, 6 runs (120 atoms): 2,777 to 2,895 s each on 4 vCPUs (AMD EPYC).", "r²SCAN relaxation of the glass in our DFT code, 6 runs (120 atoms): 106 to 367 s each on 16 vCPUs (AMD EPYC, Intel Xeon).", "levels of the glass in our DFT code, once with HSE06 and twice with dielectric-dependent PBE0, 6 runs (120 atoms): 172 to 497 s each on 16 vCPUs (AMD EPYC, Intel Xeon).", "melt and quench of the insulator on the channel with PET-MAD, 10 runs (254 atoms): 532 to 3,785 s each on 16 vCPUs (AMD EPYC, Intel Xeon).", "r²SCAN relaxation of the stack in our DFT code, 10 runs (254 atoms): 186 to 644 s each on 16 vCPUs (AMD EPYC, Intel Xeon)."]}